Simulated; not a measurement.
{"formula": "Mo2O4(P2O7)", "space_group": "Pnma", "property": "point defect", "of": {"defect": "O vacancy", "site": ["O", "4c", 0.046, 0.25, 0.0758]}, "method": {"name": "r²SCAN supercell at one k-point, searched from several starting structures in PBEsol, corrected for its size, and set against HSE06's band edges", "program": "VASP 6.6.1, with our DFT code for the band edges and the permittivity, our DFT code for the search for higher spins, and pydefect 0.10.1 for the correction", "known_error": "Seven anion vacancies' levels were 0.6 eV from measured ones on average; formation energies were 0.5 eV off for Schottky and Frenkel pairs, nearly all in halides, and a like calculation of neutral oxygen vacancies was 0.8 eV off."}, "notes": ["Charges from +2 to 0 were calculated, in a supercell of 120 atoms whose images lie 12.4 Å apart. There, at one mean-value k-point, away from Γ, VASP relaxed seven defect structures with PBEsol, and then, with r²SCAN, the best at each charge that the defect held. A relaxation stops, often at its first step in the second functional, once it is predicted to gain under 4 meV more in the first or 8 meV in the second, and that gain is counted. One that runs out of steps may have up to 50 meV left. The size correction (after Kumagai and Oba) uses a static permittivity of 5.9 to 10.5 by axis. Of three sites it is on the one that is lowest at a charge of +2, by 1.06 and 3.64 eV in PBEsol. Its other charges were started only there, and on another site its levels may differ. Of the nine sites that O has, only three were calculated.", "Only the nearest neighbours are listed, so longer bonds may be left out. In such a compound of Mo, HSE06's gap may be too wide as well as too narrow, and the levels' depths err with it. The edges' error also passes into the formation energies of charged states, and of those with a shallow or localised carrier.", "The remaining notes are on the crystal's structure and ground state.", "A real form can lie above another if it is made at high pressure or temperature. DFT can also misrank two forms, as r²SCAN puts rutile above anatase, and hcp Co above bcc.", "In a wide-gap oxide of Ti, V, Nb, Ta, Mo or W, the gap in r²SCAN is typically 0 to 15% below the measured edge of absorption, by our tests."], "caution": "Some of these results are doubtful; see the notes after them.", "structure": {"cell": {"a": 12.681, "b": 6.315, "c": 10.621}, "sites": [["Mo", "4c", -0.0005, 0.25, 0.2231], ["Mo", "4c", 0.2498, 0.25, 0.4778], ["P", "4c", 0.0306, 0.25, 0.6883], ["P", "4c", 0.3436, 0.25, 0.9861], ["O", "4c", 0.046, 0.25, 0.0758], ["O", "4c", 0.107, 0.25, 0.5806], ["O", "4c", 0.112, 0.25, 0.3145], ["O", "4c", 0.3299, 0.25, 0.6019], ["O", "4c", 0.3363, 0.25, 0.3516], ["O", "4c", 0.4101, 0.25, 0.1006], ["O", "4c", 0.414, 0.25, 0.8633], ["O", "8d", 0.037, 0.0547, 0.7719], ["O", "8d", 0.2265, 0.5558, 0.4703]], "relaxed_in": "r²SCAN", "starting_structure": "a measured one from the Crystallography Open Database"}, "values": {"host_band_gap_eV": 4.22, "stable_charges": [2, 1, 0], "further_charges_may_be_stable": true, "transition_levels": [{"charges": "+2/+1", "above_valence_band_eV": 1.93, "below_conduction_band_eV": 2.29}, {"charges": "+1/0", "above_valence_band_eV": 3.31, "below_conduction_band_eV": 0.91}], "formation_energy_with_fermi_level_at_valence_band_top_eV": {"+2": -3.59, "+1": -1.66, "0": 1.65}, "formation_energy_with_fermi_level_in_mid_gap_eV": 0.45, "growth_for_these_energies": {"favours_the_defect": "most", "chemical_potentials_from_elements_at_0_K_eV": {"O": -1.1}, "in_equilibrium_with": ["solid Mo₃O₆(P₂O₇) (structure by analogy)", "solid Mo₂O₂(PO₄)(P₂O₇) from the Materials Project"]}, "unpaired_electrons": {"+2": 0, "+1": 1, "0": 0}, "capture_of_a_carrier": {"charge_before": 2, "captures": "electron", "zero_phonon_line_eV": 2.29, "relaxation_energy_eV": 0.63, "mean_phonon_energy_meV": 106, "huang_rhys_factor": null, "classical_barrier_to_nonradiative_capture_eV": null, "emission_peak_if_radiative_eV": 1.66, "emission_width_at_300_K_eV": 0.62}}, "ground_state": {"method": "r²SCAN", "program": "our DFT code", "energy_above_hull_meV_per_atom": 17, "magnetic_order": "none"}, "notes_on_the_results": {"notes": ["Aligned by the mean electrostatic potential, HSE06's valence-band top lies 0.76 eV below r²SCAN's, and its conduction-band bottom 0.35 eV above r²SCAN's, whose gap is 3.10 eV with the supercell's settings. Unless it is said below, a deep level stays put while those edges move, so its depth changes by that edge's shift.", "At a charge of +2, one O atom nearby moves 1.4 Å, to lie between two empty sites, and then has 1 Mo at 1.65 Å. At a charge of +1, with one unpaired electron and 76% of the atoms' spin on two Mo, one O atom nearby moves 1.4 Å, to lie between two empty sites, and then has 1 Mo at 1.65 Å. At a charge of 0, one O atom nearby moves 1.5 Å, to lie between two empty sites, and then has 1 Mo at 1.66 Å, while one other O atom moves 0.8 Å towards the site.", "Where a closed shell's last filled and first empty orbitals lay close in energy and were at least partly localised, our DFT code relaxed it in r²SCAN both without spin and as a triplet. For the charge of 0, where they lay 0.41 eV apart, the triplet lies 0.18 eV higher than the closed shell. No state with opposed spins and no net moment was sought.", "At a charge of +2 the defect can capture an electron from the conduction-band bottom, which frees 2.29 eV. The atoms then move, by 1.7 amu^½ Å in mass-weighted distance, and give 0.63 eV to phonons, so the emission peaks at 1.66 eV. Of that relaxation, 0.20 eV is the correction for the cell's size, mostly for the ions' polarisation beyond it. The motion and its forces are only those within the cell. By the forces that set off that motion, the phonons' mean energy is 106 meV. That makes the band 0.61 eV wide at half its height in the cold, and 0.62 eV at 300 K. The classical barrier to capture and the Huang–Rhys factor are too sensitive to the small forces that were left on the initial structure to be given. Any error in HSE06's gap passes into these energies. Stiff modes rule the phonons' mean energy, so a Huang–Rhys factor made from it would be a lower bound. The electron is taken from its band's edge, though by this method it first traps itself in this crystal, by 0.78 eV, which would lower the zero-phonon line by as much. In our tests in GaN, this method's emission peaks were 0.15 to 0.9 eV too low.", "No run was made at a negative charge, since the search stops where PBEsol shows no level of the defect's own for more electrons, so such a state isn't ruled out.", "O₂ is taken as no richer than at 1000 K and 1 bar, and all else is at 0 K. With the Fermi level less than 1.79 eV above the valence-band top its energy is below zero, so it would form until it had pushed the Fermi level back.", "The remaining notes are on the crystal's structure and ground state.", "The crystal lies 17 meV per atom above another structure of this formula, one built by analogy with a form of W₂P₂O₁₁, in space group Pnma too but with its atoms arranged differently."]}, "run_times": {"this_property": ["Our DFT code, r²SCAN single point (60 atoms, 12 k-points): 30 s on 4 vCPUs (AMD EPYC).", "Our DFT code, HSE06 single point with band energies (60 atoms, 12 k-points, bands at 2 k-points): 5.6 min on 32 vCPUs (AMD EPYC).", "Our DFT code, r²SCAN single point with band energies (60 atoms, 45 k-points, bands at 4 k-points): 19 s on 16 vCPUs (AMD EPYC).", "Our DFT code, r²SCAN DFPT Γ-point phonons, permittivity and Born charges with their ground state (60 atoms, 12 k-points, further k-points of its own for the field's response): 3.7 min on 16 vCPUs (AMD EPYC).", "pydefect, finite-size charge corrections, 10 runs: 2 to 4 s each on 4 vCPUs (AMD EPYC), summing to 29 s.", "Our DFT code, r²SCAN relaxation of a supercell's atoms, to compare its spins, 2 runs (119 atoms, 1 k-point): 5.2 min (3 steps) and 14 min (spin-polarised, 4 steps) on 4 vCPUs (Intel Xeon).", "Its runs, timed or not, include those on the perfect crystal, and any on an element, but not those behind its hull of competing phases."]}}